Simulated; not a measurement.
{"series": "Hyperfine couplings: oxygen vacancies in amorphous In–Ga oxide (In:Ga = 1:5)", "what_changes": "the site", "about": "These values are gathered from the members' own records, and the series may have further members that aren't given here. A pair of members is compared in the methods that have both. The methods disagree on it if two put it in opposite orders, each by more than any stated margin, and it's otherwise too close to tell if one is within that margin. Signs are counted likewise. A percentage is null where the mean size is within the margin. Agreement between methods doesn't show that they're right.", "quantities": [{"quantity": "the standard deviation of the whole ESR pattern at charge +1, in mT", "methods_and_checks": ["Plane-wave PAW DFT in VASP 6.6.1, with the potentials In_d, Ga_d_GW, Zn, O and H, at 450 eV, in a periodic amorphous cell of about 72 metal atoms, made self-consistent at the one k-point (¼, ¼, ¼). Each run begins with a rough one in PBEsol, which in a charged cell gives a BRMIX warning, as it starts from neutral atoms. Every run is a single point at a structure that r²SCAN relaxed in our DFT code, in a cell that a learned potential had quenched. A defect's structure is a minimum from a search about one site. It needn't be the lowest there, nor its charge the stable one. The cell has one defect for about 100 O, and a uniform background cancels any charge. Its O are matched to the perfect film's by the least movement, which also names any vacant site, and a distance from the defect is from the nearest of that site and its H. r²SCAN and LAK are meta-GGAs, and HSE06 is a screened hybrid. A hyperfine coupling, as ESR or ENDOR sees it, is between the cell's one unpaired electron and a nucleus, with the atoms at rest, scalar relativity and no spin–orbit coupling. It has an isotropic (Fermi contact) part and a dipolar one, and its principal values include both. The core's polarisation is included for O, and left out for the metals. The nuclear g-factors are 5.586 for ¹H, −0.758 for ¹⁷O, 1.231 for ¹¹⁵In, 1.344 for ⁶⁹Ga and 0.350 for ⁶⁷Zn, from PySCF's table. An atom's spin is that within its own sphere, so the atoms' spins add up to less than one, and H's small sphere holds only about 37% of a neutral H atom's. The spread is the share of the atoms over which the spin lies, by the participation ratio of their spins' sizes. The pattern's standard deviation is that in field of all the ESR lines together, resolved splittings included, from the couplings of all the cell's In, Ga and H, taken as those isotopes, over all directions, at a g of 2 and in a much greater field. It isn't one line's width, and where one nucleus gives most of it, ESR may see separate lines. In, Ga and Zn count as bonded to O within 2.65, 2.35 and 2.5 Å, and to H within 2.45, 2.2 and 2.25, and H to O within 1.3. Such a form is almost never the stable one, and many sites have none. Of about 2,100, 99% lay over the mean of the two neighbouring charges in HSE06, and a neutral H atom by 1.7 to 3.2 eV. In eight small radicals in r²SCAN, each element's largest principal values were on average within 3% of those of PySCF with all electrons. In another, whose spin lies in a p orbital of O, r²SCAN's isotropic part there was 50% too large, and HSE06's 4%. At a Zn with spin in its d shell, the core's term that is left out can exceed the isotropic coupling. In six defects' cells in r²SCAN, four k-points moved the largest isotropic coupling by at most 3%, though in three the gap closed, so a larger cell, which wasn't tried, might not hold the electron so. LAK's and HSE06's values are at r²SCAN's structure, and would differ at their own. No second code has repeated a film. Against the largest principal values at ten nuclei, of interstitial Zn in ZnSe, H in CaF₂, muonium in MgO and the radicals ZnH, GaO and InO, HSE06's median miss was 5%, with eight within 30%, which passes our bars of 15% and three quarters. r²SCAN's was 5%, and LAK's 6%. But the only Ga and In among them, in GaO and InO, were 46 and 68% too small in HSE06, 30 and 44% in r²SCAN, and 10 and 12% in LAK. We found no measured coupling of a vacancy, or in a film."], "members": [{"member": "cell 1, site 114", "note": "Its form lies over another that a wider search found at its site. Its form relaxes to another structure in HSE06.", "r²SCAN": 64.0, "LAK": 63.3, "HSE06": 62.9}, {"member": "cell 1, site 116", "note": "Its form is shallow in r²SCAN, and may ionise in a larger cell.", "r²SCAN": 80.0, "LAK": 81.6, "HSE06": 81.5}, {"member": "cell 1, site 81", "r²SCAN": 90.4, "LAK": 91.2, "HSE06": 90.3}, {"member": "cell 2, site 125", "r²SCAN": 67.5, "LAK": 68.3, "HSE06": 68.7}, {"member": "cell 2, site 177", "r²SCAN": 115.9, "LAK": 107.1, "HSE06": 117.9}, {"member": "cell 2, site 84", "r²SCAN": 247.0, "LAK": 227.9, "HSE06": 255.0}, {"member": "cell 3, site 151", "r²SCAN": 54.0, "LAK": 53.9, "HSE06": 54.4}, {"member": "cell 3, site 161", "r²SCAN": 161.5, "LAK": 167.6, "HSE06": 167.8}, {"member": "cell 3, site 167", "r²SCAN": 65.0, "LAK": 63.7, "HSE06": 64.8}, {"member": "cell 3, site 95", "r²SCAN": 88.4, "LAK": 91.1, "HSE06": 89.3}, {"member": "cell 4, site 106", "r²SCAN": 104.1, "LAK": 106.3, "HSE06": 104.5}, {"member": "cell 4, site 73", "r²SCAN": 99.2, "LAK": 101.2, "HSE06": 102.8}, {"member": "cell 5, site 119", "r²SCAN": 91.3, "LAK": 86.3, "HSE06": 92.8}, {"member": "cell 5, site 128", "r²SCAN": 133.3, "LAK": 125.2, "HSE06": 136.9}, {"member": "cell 5, site 147", "r²SCAN": 86.8, "LAK": 92.0, "HSE06": 89.2}, {"member": "cell 5, site 150", "r²SCAN": 58.5, "LAK": 58.0, "HSE06": 56.5}, {"member": "cell 6, site 101", "r²SCAN": 56.3, "LAK": 55.7, "HSE06": 56.0}, {"member": "cell 6, site 110", "r²SCAN": 132.8, "LAK": 136.1, "HSE06": 135.3}, {"member": "cell 6, site 127", "note": "Its form is shallow in r²SCAN, and may ionise in a larger cell.", "r²SCAN": 292.8, "LAK": 280.3, "HSE06": 330.7}, {"member": "cell 6, site 141", "r²SCAN": 392.3, "LAK": 387.5, "HSE06": 427.9}, {"member": "cell 7, site 80", "note": "Its form lies over another that a wider search found at its site.", "r²SCAN": 51.5, "LAK": 52.1, "HSE06": 53.5}, {"member": "cell 7, site 80, from a later search", "r²SCAN": 690.6, "LAK": 711.0, "HSE06": 714.9}, {"member": "cell 7, site 85", "r²SCAN": 315.6, "LAK": 299.0, "HSE06": 335.6}, {"member": "cell 8, site 111", "note": "Its form is shallow in r²SCAN, and may ionise in a larger cell.", "r²SCAN": 143.0, "LAK": 150.5, "HSE06": 150.5}, {"member": "cell 8, site 131", "r²SCAN": 82.5, "LAK": 82.5, "HSE06": 84.1}, {"member": "cell 8, site 93", "r²SCAN": 80.0, "LAK": 80.7, "HSE06": 80.0}]}, {"quantity": "⁶⁹Ga's isotropic coupling at the metal with the most spin at charge +1, in MHz", "methods_and_checks": ["Plane-wave PAW DFT in VASP 6.6.1, with the potentials In_d, Ga_d_GW, Zn, O and H, at 450 eV, in a periodic amorphous cell of about 72 metal atoms, made self-consistent at the one k-point (¼, ¼, ¼). Each run begins with a rough one in PBEsol, which in a charged cell gives a BRMIX warning, as it starts from neutral atoms. Every run is a single point at a structure that r²SCAN relaxed in our DFT code, in a cell that a learned potential had quenched. A defect's structure is a minimum from a search about one site. It needn't be the lowest there, nor its charge the stable one. The cell has one defect for about 100 O, and a uniform background cancels any charge. Its O are matched to the perfect film's by the least movement, which also names any vacant site, and a distance from the defect is from the nearest of that site and its H. r²SCAN and LAK are meta-GGAs, and HSE06 is a screened hybrid. A hyperfine coupling, as ESR or ENDOR sees it, is between the cell's one unpaired electron and a nucleus, with the atoms at rest, scalar relativity and no spin–orbit coupling. It has an isotropic (Fermi contact) part and a dipolar one, and its principal values include both. The core's polarisation is included for O, and left out for the metals. The nuclear g-factors are 5.586 for ¹H, −0.758 for ¹⁷O, 1.231 for ¹¹⁵In, 1.344 for ⁶⁹Ga and 0.350 for ⁶⁷Zn, from PySCF's table. An atom's spin is that within its own sphere, so the atoms' spins add up to less than one, and H's small sphere holds only about 37% of a neutral H atom's. The spread is the share of the atoms over which the spin lies, by the participation ratio of their spins' sizes. The pattern's standard deviation is that in field of all the ESR lines together, resolved splittings included, from the couplings of all the cell's In, Ga and H, taken as those isotopes, over all directions, at a g of 2 and in a much greater field. It isn't one line's width, and where one nucleus gives most of it, ESR may see separate lines. In, Ga and Zn count as bonded to O within 2.65, 2.35 and 2.5 Å, and to H within 2.45, 2.2 and 2.25, and H to O within 1.3. Such a form is almost never the stable one, and many sites have none. Of about 2,100, 99% lay over the mean of the two neighbouring charges in HSE06, and a neutral H atom by 1.7 to 3.2 eV. In eight small radicals in r²SCAN, each element's largest principal values were on average within 3% of those of PySCF with all electrons. In another, whose spin lies in a p orbital of O, r²SCAN's isotropic part there was 50% too large, and HSE06's 4%. At a Zn with spin in its d shell, the core's term that is left out can exceed the isotropic coupling. In six defects' cells in r²SCAN, four k-points moved the largest isotropic coupling by at most 3%, though in three the gap closed, so a larger cell, which wasn't tried, might not hold the electron so. LAK's and HSE06's values are at r²SCAN's structure, and would differ at their own. No second code has repeated a film. Against the largest principal values at ten nuclei, of interstitial Zn in ZnSe, H in CaF₂, muonium in MgO and the radicals ZnH, GaO and InO, HSE06's median miss was 5%, with eight within 30%, which passes our bars of 15% and three quarters. r²SCAN's was 5%, and LAK's 6%. But the only Ga and In among them, in GaO and InO, were 46 and 68% too small in HSE06, 30 and 44% in r²SCAN, and 10 and 12% in LAK. We found no measured coupling of a vacancy, or in a film."], "members": [{"note": "Its form lies over another that a wider search found at its site. Its form relaxes to another structure in HSE06.", "r²SCAN": 1399.0, "LAK": 1408.0, "HSE06": 1391.0}, {"member": "cell 1, site 116, Ga 31 (3 O)", "note": "Its form is shallow in r²SCAN, and may ionise in a larger cell.", "r²SCAN": 1894.0, "LAK": 1980.0, "HSE06": 1976.0}, {"member": "cell 1, site 81, Ga 45 (3 O)", "r²SCAN": 2196.0, "LAK": 2244.0, "HSE06": 2213.0}, {"member": "cell 2, site 125, Ga 35 (3 O)", "r²SCAN": 1555.0, "LAK": 1591.0, "HSE06": 1588.0}, {"member": "cell 2, site 177, Ga 65 (4 O)", "r²SCAN": 2022.0, "LAK": 2012.0, "HSE06": 2026.0}, {"member": "cell 3, site 151, Ga 33 (3 O)", "r²SCAN": 1210.0, "LAK": 1222.0, "HSE06": 1222.0}, {"member": "cell 3, site 161, Ga 46 (3 O)", "r²SCAN": 3987.0, "LAK": 4158.0, "HSE06": 4160.0}, {"member": "cell 3, site 167, Ga 52 (4 O)", "r²SCAN": 1279.0, "LAK": 1261.0, "HSE06": 1287.0}, {"member": "cell 3, site 95, Ga 30 (3 O)", "r²SCAN": 2190.0, "LAK": 2263.0, "HSE06": 2217.0}, {"member": "cell 4, site 106, Ga 34 (3 O)", "r²SCAN": 2501.0, "LAK": 2595.0, "HSE06": 2535.0}, {"member": "cell 4, site 73, Ga 30 (3 O)", "r²SCAN": 2462.0, "LAK": 2518.0, "HSE06": 2559.0}, {"member": "cell 5, site 119, Ga 69 (3 O)", "r²SCAN": 1838.0, "LAK": 1856.0, "HSE06": 1821.0}, {"member": "cell 5, site 128, Ga 26 (3 O)", "r²SCAN": 1445.0, "LAK": 1470.0, "HSE06": 1438.0}, {"member": "cell 5, site 147, Ga 43 (3 O)", "r²SCAN": 2136.0, "LAK": 2274.0, "HSE06": 2197.0}, {"member": "cell 5, site 150, Ga 58 (3 O)", "r²SCAN": 1299.0, "LAK": 1299.0, "HSE06": 1262.0}, {"member": "cell 6, site 101, Ga 34 (3 O)", "r²SCAN": 1236.0, "LAK": 1233.0, "HSE06": 1237.0}, {"member": "cell 6, site 110, Ga 43 (3 O)", "r²SCAN": 3285.0, "LAK": 3385.0, "HSE06": 3359.0}, {"member": "cell 7, site 80, Ga 17 (3 O)", "note": "Its form lies over another that a wider search found at its site.", "r²SCAN": 1089.0, "LAK": 1114.0, "HSE06": 1134.0}, {"member": "cell 8, site 111, Ga 24 (3 O)", "note": "Its form is shallow in r²SCAN, and may ionise in a larger cell.", "r²SCAN": 3420.0, "LAK": 3661.0, "HSE06": 3647.0}, {"member": "cell 8, site 131, Ga 55 (4 O)", "r²SCAN": 1633.0, "LAK": 1655.0, "HSE06": 1686.0}, {"member": "cell 8, site 93, Ga 21 (3 O)", "r²SCAN": 1850.0, "LAK": 1881.0, "HSE06": 1859.0}]}, {"quantity": "¹¹⁵In's isotropic coupling at the metal with the most spin at charge +1, in MHz", "methods_and_checks": ["Plane-wave PAW DFT in VASP 6.6.1, with the potentials In_d, Ga_d_GW, Zn, O and H, at 450 eV, in a periodic amorphous cell of about 72 metal atoms, made self-consistent at the one k-point (¼, ¼, ¼). Each run begins with a rough one in PBEsol, which in a charged cell gives a BRMIX warning, as it starts from neutral atoms. Every run is a single point at a structure that r²SCAN relaxed in our DFT code, in a cell that a learned potential had quenched. A defect's structure is a minimum from a search about one site. It needn't be the lowest there, nor its charge the stable one. The cell has one defect for about 100 O, and a uniform background cancels any charge. Its O are matched to the perfect film's by the least movement, which also names any vacant site, and a distance from the defect is from the nearest of that site and its H. r²SCAN and LAK are meta-GGAs, and HSE06 is a screened hybrid. A hyperfine coupling, as ESR or ENDOR sees it, is between the cell's one unpaired electron and a nucleus, with the atoms at rest, scalar relativity and no spin–orbit coupling. It has an isotropic (Fermi contact) part and a dipolar one, and its principal values include both. The core's polarisation is included for O, and left out for the metals. The nuclear g-factors are 5.586 for ¹H, −0.758 for ¹⁷O, 1.231 for ¹¹⁵In, 1.344 for ⁶⁹Ga and 0.350 for ⁶⁷Zn, from PySCF's table. An atom's spin is that within its own sphere, so the atoms' spins add up to less than one, and H's small sphere holds only about 37% of a neutral H atom's. The spread is the share of the atoms over which the spin lies, by the participation ratio of their spins' sizes. The pattern's standard deviation is that in field of all the ESR lines together, resolved splittings included, from the couplings of all the cell's In, Ga and H, taken as those isotopes, over all directions, at a g of 2 and in a much greater field. It isn't one line's width, and where one nucleus gives most of it, ESR may see separate lines. In, Ga and Zn count as bonded to O within 2.65, 2.35 and 2.5 Å, and to H within 2.45, 2.2 and 2.25, and H to O within 1.3. Such a form is almost never the stable one, and many sites have none. Of about 2,100, 99% lay over the mean of the two neighbouring charges in HSE06, and a neutral H atom by 1.7 to 3.2 eV. In eight small radicals in r²SCAN, each element's largest principal values were on average within 3% of those of PySCF with all electrons. In another, whose spin lies in a p orbital of O, r²SCAN's isotropic part there was 50% too large, and HSE06's 4%. At a Zn with spin in its d shell, the core's term that is left out can exceed the isotropic coupling. In six defects' cells in r²SCAN, four k-points moved the largest isotropic coupling by at most 3%, though in three the gap closed, so a larger cell, which wasn't tried, might not hold the electron so. LAK's and HSE06's values are at r²SCAN's structure, and would differ at their own. No second code has repeated a film. Against the largest principal values at ten nuclei, of interstitial Zn in ZnSe, H in CaF₂, muonium in MgO and the radicals ZnH, GaO and InO, HSE06's median miss was 5%, with eight within 30%, which passes our bars of 15% and three quarters. r²SCAN's was 5%, and LAK's 6%. But the only Ga and In among them, in GaO and InO, were 46 and 68% too small in HSE06, 30 and 44% in r²SCAN, and 10 and 12% in LAK. We found no measured coupling of a vacancy, or in a film."], "members": [{"member": "cell 2, site 84, In 6 (5 O)", "r²SCAN": 2028.0, "LAK": 1850.0, "HSE06": 2086.0}, {"member": "cell 6, site 127, In 7 (5 O)", "note": "Its form is shallow in r²SCAN, and may ionise in a larger cell.", "r²SCAN": 2830.0, "LAK": 2714.0, "HSE06": 3208.0}, {"member": "cell 6, site 141, In 2 (4 O)", "r²SCAN": 3815.0, "LAK": 3768.0, "HSE06": 4164.0}, {"member": "cell 7, site 80, from a later search, In 3 (3 O)", "r²SCAN": 6729.0, "LAK": 6928.0, "HSE06": 6966.0}, {"member": "cell 7, site 85, In 2 (5 O)", "r²SCAN": 3046.0, "LAK": 2885.0, "HSE06": 3245.0}], "agreement": {"margin": 10.0, "all methods": {"on_each_member's_sign": {"agree": 5, "disagree": 0}, "on_each_pair's_order": {"agree": 10, "disagree": 0}}, "LAK against r²SCAN": {"on_each_member's_sign": {"agree": 5, "disagree": 0}, "on_each_pair's_order": {"agree": 10, "disagree": 0}, "mean_difference": -60.6, "mean_absolute_difference_as_percent_of_the_mean_size": 3.8, "mean_absolute_difference_in_changes_between_members_as_percent_of_their_mean_size": 8.4}, "HSE06 against r²SCAN": {"on_each_member's_sign": {"agree": 5, "disagree": 0}, "on_each_pair's_order": {"agree": 10, "disagree": 0}, "mean_difference": 244.0, "mean_absolute_difference_as_percent_of_the_mean_size": 6.6, "mean_absolute_difference_in_changes_between_members_as_percent_of_their_mean_size": 7.6}}}]}